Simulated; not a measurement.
{"formula": "ScF3", "space_group": "Pm-3m", "property": "point defect", "of": {"defect": "Ti on Sc's site"}, "method": {"name": "r²SCAN supercell at one k-point, searched from several starting structures in PBEsol, relaxed in VASP, given its energies by single points in our DFT code, corrected for its size, and set against HSE06's band edges", "program": "VASP 6.6.1 for the supercells' structures, with our DFT code for their energies, our DFT code for the band edges and the permittivity, and pydefect 0.10.1 for the correction", "known_error": "Twenty-nine levels of Ti to Cu, nearly all in tetrahedral semiconductors, were 0.2 eV from measured ones on average, but both in gaps of over 3.5 eV were 0.8 too high; formation energies were 0.5 eV off for Schottky and Frenkel pairs, nearly all in halides, and a like calculation of neutral oxygen vacancies was 0.8 eV off. All those tests but the oxygen vacancies' had VASP's energies for the supercells, and not our DFT code's. The cells weren't relaxed again in our DFT code, which would usually change the energies only slightly. A capture's relaxation and emission peak are more sensitive to that."}, "notes": ["Where Ti has a partly filled d or f shell, its levels are less sure, since r²SCAN misplaces such a shell.", "Each charge's spin was chosen at a k-point that splits degenerate levels, and in PBEsol unless another came close there, so a higher one may be the true one. Only the nearest neighbours are listed, so longer bonds may be left out. HSE06 often makes so wide a gap too narrow, by a few tenths of an eV or, in the widest, by over 2 eV, so levels may lie further from one edge or both than is given, and one just inside the true gap may be missed. The edges' error also passes into the formation energies of charged states, and of those with a shallow or localised carrier.", "The remaining notes are on the crystal's structure and ground state.", "The gap of a halide in r²SCAN is typically 25 to 35% too narrow, by our tests."], "structure": {"cell": {"a": 4.03}, "sites": [["Sc", "1a", 0, 0, 0], ["F", "3d", 0.5, 0, 0]], "relaxed_in": "r²SCAN", "starting_structure": "a calculated one from the Materials Project"}, "values": {"host_band_gap_eV": 8.8, "stable_charges": [1, 0, -1], "transition_levels": [{"charges": "+1/0", "above_valence_band_eV": 5.69, "below_conduction_band_eV": 3.11}, {"charges": "0/-1", "above_valence_band_eV": 7.66, "below_conduction_band_eV": 1.14}], "formation_energy_with_fermi_level_at_valence_band_top_eV": {"+1": -5.59, "0": 0.09, "-1": 7.76}, "formation_energy_with_fermi_level_in_mid_gap_eV": -1.2, "growth_for_these_energies": {"favours_the_defect": "most", "chemical_potentials_from_elements_at_0_K_eV": {"Ti": -0.18, "Sc": -2.61}, "in_equilibrium_with": ["solid TiF₃ from the Materials Project"]}, "unpaired_electrons": {"+1": 0, "0": 1, "-1": 2}, "capture_of_a_carrier": {"charge_before": 0, "captures": "hole", "zero_phonon_line_eV": 5.69, "relaxation_energy_eV": null, "mean_phonon_energy_meV": null, "huang_rhys_factor": null, "classical_barrier_to_nonradiative_capture_eV": null, "emission_peak_if_radiative_eV": null, "emission_width_at_300_K_eV": null}}, "ground_state": {"method": "r²SCAN", "program": "our DFT code", "energy_above_hull_meV_per_atom": 0, "magnetic_order": "none"}, "notes_on_the_results": {"notes": ["Charges from +1 to −3 were calculated, in a supercell of 48 atoms whose images lie 9.9 Å apart. There, at one mean-value k-point, away from Γ, VASP relaxed 18 defect structures with PBEsol, and then, with r²SCAN, the best at each charge that the defect held. A relaxation stops, often at its first step in the second functional, once it is predicted to gain under 4 meV more in the first or 8 meV in the second, and that gain is counted. One that runs out of steps may have up to 50 meV left. The size correction (after Kumagai and Oba) uses a static permittivity of 7.4.", "Aligned by the mean electrostatic potential, HSE06's valence-band top lies 1.04 eV below r²SCAN's, and its conduction-band bottom 0.73 eV above r²SCAN's, whose gap is 7.03 eV with the supercell's settings. Unless it is said below, a deep level stays put while those edges move, so its depth changes by that edge's shift.", "The formation energies and levels are from single points in our DFT code with r²SCAN, at the same k-point, on the structures that VASP relaxed: the perfect cell's and the defect's at charges of +1, 0, −1 and −3. The elements' energies are our DFT code's too, as the chemical potentials are. The structures, the spins, the orbitals that decide which states count and the relaxation that follows a capture are VASP's. So are r²SCAN's own gap and band edges above, and the energy by which the perfect crystal traps a carrier, which therefore compares only roughly with the energies here. Any other structure's energy is VASP's, plus the two codes' difference at the nearest of those charges.", "At a charge of +1, it has 6 F at 1.89 Å, where Sc had 6 F at 2.02 Å. At a charge of 0, with one unpaired electron and 93% of the atoms' spin on one Ti, it has 6 F at 1.94 to 1.99 Å, where Sc had 6 F at 2.02 Å. At a charge of −1, with two unpaired electrons and 80% of the atoms' spin on one Ti, it has 6 F at 2.04 Å, where Sc had 6 F at 2.02 Å.", "At a charge of 0 the defect can capture a hole from the valence-band top, which frees 5.69 eV. The energy that the atoms then give to phonons is too sensitive to the small forces that were left on the initial structure, so it isn't given, and nor is what follows from it. Any error in HSE06's gap passes into these energies. Transitions within Ti's own d or f shells weren't calculated. The hole is taken from its band's edge, though by this method it first traps itself in this crystal, by 1.77 eV, which would lower the zero-phonon line by as much.", "F₂ is taken as no richer than at 1000 K and 1 bar, and all else is at 0 K. With the Fermi level less than 5.59 eV above the valence-band top, or near enough to the conduction-band bottom, its energy is below zero, so it would form until it had pushed the Fermi level back.", "At one or more charges, the potentials at the distant atoms, on which the correction for the supercell's size is aligned, disagree among themselves. So that correction is unusually uncertain there, and the values that it's likeliest to spoil aren't given.", "The remaining notes are on the crystal's structure and ground state.", "The crystal's relaxation began in space group R32 with 4 atoms in the primitive cell, and ended within 0.03 Å of the higher symmetry of space group Pm-3m."]}, "run_times": {"this_property": ["Our DFT code, r²SCAN single point (4 atoms, 128 k-points): 5 s on 4 vCPUs (AMD EPYC).", "Our DFT code, HSE06 single point with band energies (4 atoms, 5×5×5 k-mesh, bands at 1 k-point): 17 s on 16 vCPUs (AMD EPYC).", "Our DFT code, r²SCAN single point with band energies (4 atoms, 7×7×7 k-mesh, bands at 4 k-points): 3 s on 4 vCPUs (AMD EPYC).", "Our DFT code, r²SCAN DFPT Γ-point phonons, permittivity and Born charges with their ground state (4 atoms, 128 k-points, further k-points of its own for the field's response): 9 s on 4 vCPUs (AMD EPYC).", "pydefect, finite-size charge corrections, 23 runs: 2 to 3 s each on 4 vCPUs (AMD EPYC), summing to 61 s.", "Our DFT code, r²SCAN single point, 5 runs (48 atoms, 1 k-point): from 9 s to 1.8 min (spin-polarised) on 4 vCPUs (Intel Xeon), summing to 4.0 min.", "Its runs, timed or not, include those on the perfect crystal, and any on an element, but not those behind its hull of competing phases."]}}